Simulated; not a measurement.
{"formula": "ZrTaCr", "space_group": "Imma", "property": "magnetocrystalline anisotropy and orbital moments", "method": {"name": "r²SCAN with spin–orbit coupling, in the projected form, by second variation, summed by tetrahedra, without the spins' canting", "program": "dft", "known_error": "On 20 ferromagnetic metals in our tests, given their measured structures and orders, it had the measured easy direction for 16 and the anisotropy constant within a factor of two for 10, but another order can reverse its sign. r²SCAN has no unique form for spins that can tilt. On 60 random magnets with small cells, in the DFT code but with smearing, older PAW data and coarser k-meshes, the spin–orbit part in its multicollinear form, which we trust less, differed from the projected form's by a median of 21%, and had the other sign for 6."}, "notes": ["With so heavy an element, second variation can be a third off a self-consistent result.", "The anisotropy is for 0 K, and includes the dipolar energy. We haven't tested the orbital moments against measurements.", "The remaining notes are on the crystal's structure and ground state.", "r²SCAN puts the magnetic metals Cr, Fe and Co too low in energy beside many of their compounds, so one that has been made can seem unstable, most of all where that element is among its competing phases.", "r²SCAN can give a metal moments that are too large, or that the real one lacks, and can choose the wrong order."], "values": {"anisotropy_constant_MJ_per_m3": 5.98, "anisotropy_energy_meV_per_magnetic_atom": 2.1, "easy_axis": "a", "hard_axis": "b", "direction_is_clear_of_the_k_point_error": true, "orbital_moments_μB": {"spins along a": {"Cr": -0.112}, "spins along c": {"Cr": -0.063}}}, "structure": {"cell": {"a": 5.283, "b": 5.545, "c": 7.52}, "sites": [["Zr", "4e", 0, 0.25, 0.6252], ["Ta", "4a", 0, 0, 0], ["Cr", "4c", 0.25, 0.25, 0.25]], "relaxed_in": "r²SCAN", "starting_structure": "a guess, made by putting other elements into a known structure and scaling its cell"}, "ground_state": {"method": "r²SCAN", "program": "dft", "energy_above_hull_meV_per_atom": 81, "magnetic_order": "antiferromagnetic"}, "notes_on_the_results": {"notes": ["In the calculated order, spins are opposed in all of the Cr–Cr pairs at 2.64 Å. The real crystal's pattern can be another.", "Spin–orbit coupling is added to the collinear state by second variation. In r²SCAN the spin moments within atomic spheres are Cr ±2.41 μB.", "The easiest direction is a. Spins along c cost 2.06 meV per magnetic atom more, and along b, the hardest, 3.17. The barrier between the first two is K = 5.98 MJ/m³, to within about 0.45 from the k-points and how they are summed.", "In meV per magnetic atom, the energy along c less that along a is made of +1.99 from spin–orbit coupling in second variation with smearing, +0.12 from removing the smearing and −0.05 from the dipolar fields between the atoms (without a sample's shape). Half the change in each element's spin–orbit energy is Zr +0.23, Ta +1.61, Cr −0.18. That splits what two elements cause together equally between them, and would add up to the first part if second order were exact.", "Orbital moments are means over a site's atoms, projected on orthogonalised (Löwdin) atomic orbitals, in second variation, and positive where parallel to the atom's spin.", "The dipolar part is summed over the spin density of the run without spin–orbit coupling. It leaves out each atom's field on itself, taking an atom to be all the points that lie nearest to it.", "In its projected form, r²SCAN sees the spin density only along the direction that is being tested, so a tilt of the spins away from that direction has no exchange field. Symmetry lets the spins cant when they lie along some of these directions. The projected form leaves out the energy of that canting, which can exceed the whole anisotropy, and reverse its sign.", "The finest k-mesh has 2,744 points. The directions' energies are summed on it by tetrahedra, which have no smearing but converge more slowly with the k-mesh. The density, the spin and orbital moments and the elements' shares have a Gaussian smearing of 0.1 eV. The PAW data and the cutoff, of 528 eV, are the defaults of the DFT code."]}, "run_times": {"this_property": ["r²SCAN single point (6 atoms, 7×7×7 k-mesh, spin-polarised): 33 s on 4 vCPUs (Intel Xeon).", "NumPy and SciPy, dipolar sum over the spin density: 3 s on 4 vCPUs (Intel Xeon).", "r²SCAN single point with force-theorem magnetic anisotropy, continued from the converged state (6 atoms, 7×7×7 k-mesh, 14×14×14 k-mesh for the non-self-consistent bands, spin-polarised): 4.7 min on 4 vCPUs (Intel Xeon).", "Together these used 21 vCPU-minutes."]}}